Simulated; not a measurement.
{"formula": "Na3Cr2H9", "space_group": "P-3m1", "property": "electric field gradients and quadrupole couplings", "method": {"name": "r²SCAN", "program": "dft", "known_error": "In our tests on 74 crystals, none a known magnet or with a U, 83 quadrupole couplings lay typically 10% from the measured ones, but small ones can be far off, and in four salts with nearly degenerate d orbitals Fe's Mössbauer splittings were mostly 1.6 to 3 times too large."}, "notes": ["The gradients are for atoms at rest. Vzz is the tensor's principal value of largest size. A coupling is the size of eQVzz/h, for the isotope's tabulated quadrupole moment Q (Stone, IAEA, INDC(NDS)-0833, 2021). A site's number counts its element's sites in the structure's order.", "The gradients are those of the magnetic state, whose order, uneven filling of the orbitals or slight distortion can give a site a gradient or an asymmetry that the structure's symmetry forbids. Where it makes a site's atoms differ, the largest is given. An NQR line leaves out the hyperfine field of that order, which would split it.", "Our tests had no ²H.", "The remaining notes are on the crystal's structure and ground state.", "r²SCAN can choose the wrong magnetic order, or give one to a crystal that really has none."], "caution": "The crystal's structure or ground state is in some doubt; see the notes after the results.", "values": {"sites": {"Na1": {"Vzz_1e21_V_per_m2": 0.077, "asymmetry": 0.0, "Vzz_axis": "along c", "isotope": "23Na", "quadrupole_coupling_size_MHz": 0.193, "highest_NQR_line_MHz": 0.096}, "Na2": {"Vzz_1e21_V_per_m2": -0.21, "asymmetry": 0.0, "Vzz_axis": "along c", "isotope": "23Na", "quadrupole_coupling_size_MHz": 0.521, "highest_NQR_line_MHz": 0.261}, "Cr": {"Vzz_1e21_V_per_m2": -0.34, "asymmetry": 0.0, "isotope": "53Cr", "quadrupole_coupling_size_MHz": 1.24, "highest_NQR_line_MHz": 0.621}, "H1": {"Vzz_1e21_V_per_m2": 1.37, "asymmetry": 0.05, "isotope": "2H", "quadrupole_coupling_size_MHz": 0.095, "highest_NQR_line_MHz": 0.072}, "H2": {"Vzz_1e21_V_per_m2": 0.72, "asymmetry": 0.06, "isotope": "2H", "quadrupole_coupling_size_MHz": 0.05, "highest_NQR_line_MHz": 0.038}}}, "structure": {"cell": {"a": 5.138, "c": 6.403}, "sites": [["Na", "1a", 0, 0, 0], ["Na", "2d", "1/3", "2/3", 0.3679], ["Cr", "2d", "1/3", "2/3", 0.8522], ["H", "3e", 0.5, 0, 0], ["H", "6i", 0.1843, 0.8157, 0.6952]], "relaxed_in": "r²SCAN", "starting_structure": "a calculated one from the Alexandria database"}, "ground_state": {"method": "r²SCAN", "program": "dft", "energy_above_hull_meV_per_atom": 3, "magnetic_order": "antiferromagnetic"}, "notes_on_the_results": {"notes": ["The remaining notes are on the crystal's structure and ground state.", "Without a U, the gap in r²SCAN of a compound with moments on an open d shell can be several times too narrow."]}, "run_times": {"this_property": ["r²SCAN single point with electric field gradients (14 atoms, 288 k-points, spin-polarised): 20 s on 4 vCPUs (AMD EPYC)."]}}